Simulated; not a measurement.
{"formula": "Al5As3S3", "space_group": "Pmm2", "property": "lattice thermal conductivity", "of": {"temperature_K": 300}, "method": {"name": "the phonons' Boltzmann equation with three-phonon, four-phonon and isotope scattering, and wave-like tunnelling between branches, on forces from r²SCAN", "program": "The DFT code, phono3py 4.13 and FourPhonon 1.3, with our own scripts for the force constants", "known_error": "In our test of r²SCAN near 300 K on 44 crystals that are bonded in three dimensions, it lay typically 13% above single crystals' measured values and 50% above polycrystals', and one in ten was off by a factor of 2."}, "notes": ["The conductivity is a mean over directions, for the perfect lattice as it is at 0 K, whether or not that survives to this temperature.", "The force constants were fitted to the forces in 128 randomly displaced supercells, with Born charges found by perturbation theory with r²SCAN.", "The strongest bonds set the cubic forces' share, which says little of a loosely held atom.", "The carriers' medians are weighted by the heat that each mode carries, and that of the free path needn't be the product of the other two. These medians follow whichever modes still carry the heat, so more scattering can raise them.", "The carriers' speed along a direction is only its part that way, and the figures that name no direction are of the mean.", "Branches are counted from the lowest at each wavevector.", "The phonons' mesh has 825 wavevectors, and a listed mode's share of the heat is that of all its equivalent wavevectors together. The modes nearest Γ also stand for the longer waves that the mesh misses, so their shares, and those of the lowest frequencies, depend on the mesh.", "The grains' walls are taken to scatter every phonon. The values by axis within one grain include tunnelling.", "The crystal is taken as perfectly ordered, and any mixing of its elements on one kind of site, as in a solid solution, would usually lower the conductivity, and greatly if their masses differ widely.", "An element's sites are numbered in the order in which the structure lists them.", "Wavevectors q are in the reciprocal axes of the conventional cell.", "The remaining notes are on the crystal's structure and ground state.", "The gap in r²SCAN is typically 20 to 30% too narrow, by our tests."], "structure": {"cell": {"a": 3.878, "b": 11.617, "c": 5.583}, "sites": [["Al", "1a", 0, 0, 0], ["Al", "2g", 0, 0.3462, 0.0311], ["Al", "2h", 0.5, 0.1755, 0.5045], ["As", "1c", 0.5, 0, 0.2621], ["As", "2g", 0, 0.178, 0.7641], ["S", "1b", 0, 0.5, 0.8066], ["S", "2h", 0.5, 0.3367, 0.2687]], "relaxed_in": "r²SCAN", "starting_structure": "a calculated one, made by putting other elements into a structure from the Materials Project or the Crystallography Open Database and relaxing it with the learned potential PET-OMat"}, "values": {"conductivity_W_per_m_K": 22, "conductivity_by_axis_W_per_m_K": {"a": 34, "b": 13, "c": 19}, "isotopically_pure_conductivity_W_per_m_K": 22, "conductivity_in_100_nm_grains_W_per_m_K": 8.9, "conductivity_by_axis_within_one_100_nm_grain_W_per_m_K": {"a": 15, "b": 4.8, "c": 6.9}, "frequency_below_which_heat_is_carried_in_100_nm_grains_cm-1": {"50%": 86, "90%": 155}, "percent_of_heat_by_the_lowest_three_branches_in_100_nm_grains": 50, "lattice_thermal_diffusivity_mm2_per_s": 14, "isochoric_heat_capacity_MJ_per_m3_K": 1.56, "heat_carriers": {"median_free_path_nm": 210, "median_speed_km_per_s": 2.8, "median_lifetime_ps": 62, "percent_of_heat_capacity_that_carries_half_the_heat": 1.2}, "heat_carriers_along_the_best_direction": {"median_speed_km_per_s": 2.5, "median_lifetime_ps": 49, "percent_of_heat_capacity_that_carries_half_the_heat": 1.1}, "heat_carriers_along_the_worst_direction": {"median_speed_km_per_s": 1.7, "median_lifetime_ps": 89, "percent_of_heat_capacity_that_carries_half_the_heat": 0.42}, "frequency_below_which_heat_is_carried_cm-1": {"50%": 56, "90%": 121}, "percent_of_heat_by_frequency_cm-1": {"0 to 40": 27, "40 to 60": 25, "60 to 80": 18, "80 to 100": 13, "100 to 120": 7, "120 to 140": 4, "140 to 160": 3, "over 160": 4}, "percent_of_heat_by_branch": {"1": 27, "2": 25, "3": 20, "4": 7, "5": 4, "6": 3, "7 to 33": 14}, "modes_that_carry_the_most_heat": [{"branch": 3, "at": "q = (1/15, 1/5, 1/11)", "equivalent_wavevectors": 8, "frequency_cm-1": 51, "speed_km_per_s": 5.1, "lifetime_ps": 83, "percent_of_heat": 2.2}, {"branch": 3, "at": "q = (1/15, 0, 1/11)", "equivalent_wavevectors": 4, "frequency_cm-1": 48, "speed_km_per_s": 5.9, "lifetime_ps": 110, "percent_of_heat": 2.2}, {"branch": 1, "at": "q = (1/15, 1/5, 0)", "equivalent_wavevectors": 4, "frequency_cm-1": 25, "speed_km_per_s": 3.3, "lifetime_ps": 290, "percent_of_heat": 1.9}, {"branch": 3, "at": "q = (0, 1/5, 0)", "equivalent_wavevectors": 2, "frequency_cm-1": 33, "speed_km_per_s": 5.5, "lifetime_ps": 170, "percent_of_heat": 1.7}, {"branch": 3, "at": "q = (0, 0, 1/11)", "equivalent_wavevectors": 2, "frequency_cm-1": 27, "speed_km_per_s": 5.0, "lifetime_ps": 220, "percent_of_heat": 1.7}, {"branch": 3, "at": "q = (1/15, 0, 0)", "equivalent_wavevectors": 2, "frequency_cm-1": 36, "speed_km_per_s": 6.0, "lifetime_ps": 130, "percent_of_heat": 1.7}, {"branch": 3, "at": "q = (1/15, 1/5, 0)", "equivalent_wavevectors": 4, "frequency_cm-1": 41, "speed_km_per_s": 5.0, "lifetime_ps": 110, "percent_of_heat": 1.6}, {"branch": 1, "at": "q = (1/15, 1/5, 1/11)", "equivalent_wavevectors": 8, "frequency_cm-1": 26, "speed_km_per_s": 2.8, "lifetime_ps": 190, "percent_of_heat": 1.5}], "heat_capacity_weighted_anharmonic_linewidth_percent_of_frequency": 0.58, "cubic_forces_at_classical_thermal_displacements_percent_of_harmonic": 17, "four_phonon_percent_of_heat_carrying_phonons_scattering": 11, "tunnelling_percent_of_conductivity": 0}, "ground_state": {"method": "r²SCAN", "program": "dft", "energy_above_hull_meV_per_atom": 25, "magnetic_order": "none"}, "notes_on_the_results": {"notes": ["The conductivity would be 15% higher without four-phonon scattering, and 1% lower in the relaxation-time approximation.", "Our own correction for the longest sound waves, which phono3py's mesh samples poorly, gives 11% of the conductivity.", "By the fitted force constants, the lowest optical mode at Γ is 64 cm⁻¹, moving the atoms mostly along a, with 48% of its kinetic energy on As (48% on As2), 32% on Al (16% on Al3 and 16% on Al2) and 20% on S (20% on S2); and the lowest mode of the waves that double the cell, at q = (0, 1/2, 0), is 24 cm⁻¹, moving the atoms mostly along a, with 60% of its kinetic energy on As (38% on As2 and 22% on As1), 29% on Al (13% on Al3) and 11% on S (11% on S2). Under 40 cm⁻¹ the fit can be off by tens of cm⁻¹, and can hide a weak instability. A mode can be low because its atoms are heavy, so these shares needn't show which atom is held most loosely.", "A separate calculation of its harmonic spectrum, by frozen waves, found no imaginary mode at its own wavevectors."]}, "run_times": {"this_property": ["Drawing of randomly displaced supercells: 1 s on 4 vCPUs (Intel Xeon).", "r²SCAN single point, 125 runs: from 11 s (33 atoms, 12 k-points) to 3.1 min (55 atoms, 12 k-points) on 4 vCPUs, summing to 67 min.", "r²SCAN single point, 7 runs: from 5 s (44 atoms, 10 k-points) to 16 s (55 atoms, 12 k-points) on 16 vCPUs, summing to 64 s.", "r²SCAN DFPT permittivity and Born charges with their ground state (11 atoms, 64 k-points, further k-points of its own for the field's response): 61 s on 4 vCPUs (AMD EPYC 9R45).", "phono3py and FourPhonon, phonon Boltzmann transport with three-phonon scattering and randomly sampled four-phonon processes, after a fit of force constants to given forces (11 atoms, 825 three-phonon q-points): 2.8 min on 16 vCPUs (AMD EPYC).", "Together these used 5.5 vCPU-hours."]}}